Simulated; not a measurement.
{"formula": "PrNiGe2", "space_group": "Cmcm", "property": "phonon-limited electrical resistivity", "method": {"name": "Harmonic phonons and their coupling to the electrons by linear response in r²SCAN, without spin–orbit coupling, and then the Boltzmann equation, whose result our own script scales to the converged plasma energy", "program": "our DFT code", "known_error": "In our tests it gave 0.35 to 1.6 times the measured resistivities of 37 compounds, and typically 0.85 times, but no crystal in those tests has 4f moments."}, "notes": ["The mesh of phonons stands for a supercell 13 Å wide. The electrons' smearing of 0.4 eV, with which the phonons were calculated, can hide a weak charge-density wave. For the sums over the Fermi surface, the phonons and their coupling were interpolated onto a much denser mesh.", "The resistivity that is given without an axis is the inverse of the conductivity's mean over directions, the mean free path is a mean too, and the plasma energy a root mean square.", "The 4f moments of Pr, which would scatter the carriers too, are left out.", "In our tests on 20 superconductors, λ in r²SCAN was typically 1.5 times the value inferred from experiment.", "The remaining notes are on the crystal's structure and ground state.", "Pr is calculated as trivalent, with its 4f electrons held in the core, so their moment and levels are left out. Its PAW file is pslibrary's, regenerated with an added f projector that was set by agreement with VASP."], "caution": "Some of these results are doubtful; see the notes after them.", "structure": {"cell": {"a": 4.27, "b": 16.732, "c": 4.214}, "sites": [["Pr", "4c", 0, 0.1083, 0.25], ["Ni", "4c", 0, 0.3172, 0.25], ["Ge", "4c", 0, 0.4568, 0.25], ["Ge", "4c", 0, 0.7497, 0.25]], "relaxed_in": "r²SCAN", "starting_structure": "a calculated one from the Materials Project"}, "values": {"resistivity_300K_microohm_cm": 24, "resistivity_by_axis_300K_microohm_cm": {"a": 21, "b": 37, "c": 20}, "resistivity_rise_300K_percent_per_K": 0.36, "resistivity_77K_microohm_cm": 4.0, "resistivity_of_8nm_wire_along_best_of_three_axes_300K_microohm_cm": 34, "current_weighted_mean_free_path_300K_nm": 6.8, "drude_lifetime_300K_fs": 10, "electronic_thermal_conductivity_by_wiedemann_franz_300K_W_per_m_K": 31, "plasma_energy_eV": 4.5, "plasma_energy_by_axis_eV": {"a": 4.8, "b": 3.6, "c": 4.9}, "root_mean_square_fermi_speed_1e6_m_per_s": 0.59, "states_of_both_spins_at_fermi_level_per_eV_per_atom": 0.42, "electron_phonon_coupling_lambda": 0.4, "transport_electron_phonon_coupling": 0.41, "phonon_energy_below_which_half_of_the_transport_coupling_lies_meV": 15, "phonon_energy_below_which_half_of_the_resistivity_at_77K_lies_meV": 14}, "ground_state": {"method": "r²SCAN", "program": "our DFT code", "energy_above_hull_meV_per_atom": 0, "magnetic_order_without_4f_moments": "none"}, "notes_on_the_results": {"notes": ["In μΩ cm, the resistivity is 1207 times the transport coupling, λ_tr, over the square of the plasma energy in eV, times 0.96 for how fully 300 K excites the phonons, and times 1.01 for the rest: the current favours the states that scatter least, and the bands change within kT of the Fermi level. The rise with temperature and the value at 77 K are by Ziman's formula, which at 77 K lay 10 to 80% above the full Boltzmann equation in our tests.", "The wire is a square one along c, the best of three directions at right angles, whose walls scatter every electron diffusely. Wires in other directions may differ: in our two tests on cubic metals, they gave up to 7% more in NiAl, and about twice as much in ReO₃.", "The mean free path isn't scaled to the converged plasma energy, and its convergence with the mesh for the Fermi surface wasn't checked. With an eighth of the points on the mesh for the Fermi surface, the resistivity comes out 2% lower, and changes by up to 2% along single directions, and the wire's differs by 1%. The full mesh's density of states is within 3% of the converged one. The phonons' own mesh wasn't refined. The phonons were calculated directly at none of the wavevectors that would double the primitive cell, so an instability there could be missed."]}, "run_times": {"this_property": ["Our DFT code, r²SCAN single point, 2 runs (8 atoms): 12 s (64 k-points) and 36 s (576 k-points) on 4 vCPUs (Intel Xeon).", "Our DFT code, r²SCAN relaxation (8 atoms, 280 k-points, 4 steps): 6 s on 16 vCPUs (AMD EPYC).", "Our DFT code, r²SCAN DFPT electron–phonon coupling with its ground state, Boltzmann resistivity and Eliashberg equations (8 atoms, 405 k-points, 15-point q-mesh, 7,680-point fine k- and q-mesh): 26 min on 60 vCPUs (Intel Xeon).", "Together these used 27 vCPU-hours."]}}